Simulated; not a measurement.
{"step": "Cu(iPr-amd)* + H* → Cu* + HiPr-amd*", "abbreviations": {"HiPr-amd": "N,N'-diisopropylacetamidine, C8H18N2", "iPr-amd": "N,N'-diisopropylacetamidinate, C8H17N2"}, "face": "θ-CuAl₂(101)", "about": "Part of a network of reactions for the thermal atomic layer deposition of CuAl2 on itself. The slab was cut from the crystal at rev-vdW-DF2's lattice (a = 6.044, c = 4.870 Å), and is 6.3 Å thick, with its lowest 42% of atoms held and Al and Cu outermost. In rev-vdW-DF2 its surface energy is 20% above that of the lowest face that was tried, (001), at chemical potentials midway between those of the film's equilibria with its two neighbouring solids. In rev-vdW-DF2's tests of this slab with Cl, CO and an adatom, a finer k-mesh than the energies' moved an energy of adsorption by up to 0.03 eV (2.5%), a wider cell (where the site was the same) by 0.01 eV (1.1%), and more held layers by 0.11 eV (10.4%), where the percentages are of those energies' mean size. By rev-vdW-DF2's static energies this ending would take up more Al even at the film's Al-poor limit, so a lone fragment here binds to a face that would probably be partly covered. The film is taken to be this form of the crystal, though it may grow in another, or be amorphous.", "method": "Plane-wave PAW DFT in our DFT code. rev-vdW-DF2 made the structures and vibrations, from starts that learned potentials proposed, and r²SCAN+rVV10, optB88-vdW and RPBE are single points on those structures. optB88-vdW is close kin to rev-vdW-DF2, so their agreement shows little, and RPBE has no dispersion, so it binds large fragments too weakly. A star marks what is adsorbed. Each fragment is alone in its cell on a clean face, where a film that grows is crowded and rough. Energies are electronic, with no zero-point energy unless they say so. The slab is Al64Cu32, with its lowest 40 atoms held, in a cell of 1.88 nm² by 25 Å, with a dipole correction. Its k-mesh is 2×2 shifted for structures and 2×2 shifted for energies, which are extrapolated from a Gaussian smearing of 0.2 eV. Each energy had a search for lower electronic states. rev-vdW-DF2's also tested for a magnet, and the other methods have spin only where it found one. Wavenumbers are with the slab held still, so by the reduced mass the stretch of a bond to one of its atoms is too low, by up to about half where that atom is much the lighter. Reactants and products are each at their lowest found, and apart, from runs that aren't among those timed here. For a metal complex that any cycle doses, a whole silane, H2, O2, O3 and N2O, that is only among the forms in which it lands from the gas. Atoms count as bonded within 1.22 times the sum of their covalent radii plus 0.1 Å, and hollows of different stacking aren't told apart.", "search": "The learned potential PET-MAD began 32 scans, and refined the lowest, which it also tried at 24 other places. Another learned potential climbed from 32 copies of the lowest tops. DFT tried 3 of the lowest paths, and a lower one may exist. Moves between sites and conformers are taken to be faster than the step. One calculator jumped between all these structures, which is the likely cause of any warning on its trajectory's energy.", "known_errors": ["Against 15 barriers of small molecules on Ru, Rh, Ir and NiAl, derived from measurements (three are those of functionals that match molecular beams, one of them RPBE), the mean absolute error was 0.41 eV (46% of the mean size) in rev-vdW-DF2, 0.50 (55%) in r²SCAN+rVV10, 0.35 (39%) in optB88-vdW and 0.16 (18%) in RPBE. On average rev-vdW-DF2 put the 7 from the gas 0.56 eV (77%) too low, the 5 splittings on the surface 0.29 eV (31%) too low and the 3 recombinations 0.28 eV (22%) too high. In rev-vdW-DF2, 29 differences between them of over 0.2 eV (0.87 on average) were 58% off, and 86% had the right sign. So rev-vdW-DF2 missed our pass mark (0.2 eV and 25%, with differences under 50% off and 85% right in sign). RPBE met it. Trends between faces are barely tested. No measured case had a halogen, a precursor or a large ligand, or was on Mo or a silicide.", "In all 26 whole reactions that were checked against tabulated enthalpies (of metal halides, carbonyls and RuO₄), all four methods put the way from the gaseous precursor to the film too far uphill, by a mean 1.6 to 1.9 eV a molecule (47% to 57% of the mean size). Their spread doesn't show this error, and how it's shared among the steps is unknown.", "A random 162 steps were searched again on PET-MAD alone, about three times as hard and from another seed. In rev-vdW-DF2 its top was over 0.1 eV lower (about 14% of a typical barrier) in 24, and that much higher in 11. Only 10 of the lower ones were converged saddles that lead to the products, and those were at most 0.5 eV lower.", "As a test of the program alone, VASP made r²SCAN+rVV10 single points on the same structures for 1099 steps of smaller fragments without spin. Its barriers differed from our DFT code's by a mean 0.004 eV (0.6% of their mean size), and by at most 0.03."], "outcome": "The top is a saddle that was converged on DFT's forces, with a negative curvature along its mode. DFT relaxations from its two sides gave the structures before and after it. Those could stop at 0.05 eV/Å, so either may be a shelf and no true minimum.", "top_above_the_reactants_eV": {"rev-vdW-DF2": 1.39, "r²SCAN+rVV10": 1.62, "optB88-vdW": 1.45, "RPBE": 1.25, "range": "0.37 eV, 26% of their mean size (0.23 eV without RPBE)"}, "reaction_energy_eV": {"rev-vdW-DF2": 0.39, "r²SCAN+rVV10": 0.53, "optB88-vdW": 0.41, "RPBE": -0.12, "range": "0.65 eV, 179% of their mean size (0.14 eV without RPBE)", "signs": "differ, but only by RPBE's"}, "rates": {"about": "By transition-state theory, at kT/h over the highest in free energy of the top and the two sides, with no tunnelling, diffusion or count of equivalent paths. Where two fragments meet, a constant is per site, and is to be multiplied by both coverages. The adsorbate's atoms vibrate harmonically on a rigid slab, with imaginary modes and those under 50 cm⁻¹ raised to that, which understates the entropy of what is loosely bound.", "°C": [200, 300, 400], "forward": {"rev-vdW-DF2_zero_point_change_to_the_top_eV": -0.06, "rev-vdW-DF2_prefactor_over_the_top_at_300_°C_per_s": "1.9e+13", "log10_rate_constant_per_s": {"rev-vdW-DF2": [-0.9, 1.6, 3.4], "r²SCAN+rVV10": [-3.4, -0.4, 1.7], "optB88-vdW": [-1.5, 1.1, 3.0], "RPBE": [0.6, 2.9, 4.5], "range": [4.0, 3.3, 2.8], "range_without_RPBE": [2.5, 2.0, 1.7]}}, "backward": {"rev-vdW-DF2_zero_point_change_to_the_top_eV": -0.22, "rev-vdW-DF2_prefactor_over_the_top_at_300_°C_per_s": "1.5e+12", "log10_rate_constant_per_s": {"rev-vdW-DF2": [3.8, 5.3, 6.4], "r²SCAN+rVV10": [2.8, 4.5, 5.7], "optB88-vdW": [3.5, 5.0, 6.1], "RPBE": [-0.1, 2.1, 3.6], "range": [3.9, 3.2, 2.8], "range_without_RPBE": [1.0, 0.8, 0.7]}}}, "in_rev-vdW-DF2": {"apart": {"Cu(iPr-amd)*": "Cu to 5 Al and 1 Cu; N to 1 Al and 1 Cu", "H*": "H to 1 Al and 1 Cu", "Cu*": "Cu to 5 Al and 1 Cu", "HiPr-amd*": "N to 1 Al"}, "along_the_path": {"before": {"eV_against_the_top_on_the_structures_mesh": -0.73, "parting_Cu1–N7_Å": 2.0, "forming_N7–H29_Å": 2.79, "bonded": "Cu to 4 Al and 1 Cu; N to 1 Al; H to 1 Al and 1 Cu"}, "top": {"eV_against_the_top_on_the_structures_mesh": 0.0, "parting_Cu1–N7_Å": 2.15, "forming_N7–H29_Å": 1.46, "bonded": "Cu to 5 Al and 1 Cu; N to 1 Al; H to 1 Cu"}, "after": {"eV_against_the_top_on_the_structures_mesh": -0.94, "parting_Cu1–N7_Å": 3.33, "forming_N7–H29_Å": 1.03, "bonded": "Cu to 5 Al and 1 Cu; N to 1 Al"}}, "at_the_top": {"bonds_to_the_slab_Å": {"Cu1–Al(s)": [2.45, 2.55, 2.57, 2.58, 2.94], "Cu1–Cu(s)": [2.58], "N18–Al(s)": [1.94], "H29–Cu(s)": [1.79]}, "own_bonds_Å": {"C2–C6": 1.51, "Cu1–N7": 2.15, "C6–N7": 1.36, "N7–C8": 1.49, "C8–C10": 1.52, "C8–C14": 1.53, "C6–N18": 1.33, "N18–C19": 1.49, "C19–C21": 1.53, "C19–C25": 1.53, "Cu1–H29": 1.85}, "bader_charge_e": -1.33, "bader_charges_e": {"Cu1": -0.75, "C2": 0.02, "C6": 1.0, "N7": -1.05, "C8": 0.34, "C10": 0.01, "C14": 0.02, "N18": -1.36, "C19": 0.32, "C21": 0.01, "C25": 0.02}, "work_function_eV": {"clean": 4.58, "with_it": 3.69}, "d_band_centre_of_the_bonded_atoms_when_clean_eV": -3.3, "largest_move_of_a_slab_atom_Å": 0.16, "wavenumbers_cm-1": "1175i 40 54 62 73 96 100 114 129 133 149 157 169 184 194 218 233 243 244 285 291 326 381 406 420 464 484 498 579 660 761 795 852 864 884 902 903 924 929 934 997 1009 1041 1101 1113 1118 1133 1159 1167 1290 1299 1331 1337 1345 1350 1355 1364 1370 1378 1418 1422 1424 1430 1434 1438 1445 1448 1450 1461 1502 2815 2923 2932 2936 2939 2952 2960 2992 3001 3001 3002 3009 3010 3013 3020 3024 3120", "structure_Å": "Cu1 0.00 0.00 0.44; C2 2.07 0.58 4.39; H3 2.50 -0.37 4.75; H4 1.14 0.76 4.94; H5 2.76 1.38 4.63; C6 1.80 0.53 2.90; N7 0.77 -0.23 2.44; C8 -0.06 -0.98 3.41; H9 0.54 -1.15 4.32; C10 -0.42 -2.37 2.88; H11 0.47 -2.95 2.62; H12 -1.07 -2.30 1.99; H13 -0.98 -2.92 3.65; C14 -1.30 -0.17 3.78; H15 -1.04 0.82 4.18; H16 -1.90 -0.71 4.54; H17 -1.93 -0.02 2.89; N18 2.57 1.18 2.03; C19 3.88 1.79 2.39; H20 4.34 1.99 1.40; C21 3.76 3.17 3.06; H22 3.05 3.80 2.49; H23 3.42 3.12 4.10; H24 4.74 3.66 3.04; C25 4.87 0.85 3.09; H26 4.69 0.74 4.16; H27 5.89 1.24 2.95; H28 4.85 -0.15 2.62; H29 1.33 -0.96 1.30; Al(s) 0.48 -0.05 -1.96; Al(s) 0.03 -2.67 -0.79; Al(s) -0.40 2.30 -0.58; Cu(s) 2.12 -1.28 -0.27; Al(s) -2.50 -0.34 -0.07; Al(s) 2.19 1.31 0.14"}}, "notes": ["Whatever has over nine atoms other than H is in a wider cell than the rest. Each energy is taken against its own cell's clean slab."], "run_times": ["a search for a fragment's poses with the learned potential PET-MAD (124 atoms): 2,169 s on 16 vCPUs (Intel Xeon).", "a search for a step's saddles with the learned potential PET-MAD (125 atoms): 2,831 s on 16 vCPUs (AMD EPYC).", "rev-vdW-DF2 search for a saddle and its ends in our DFT code, with the learned potential PET-MAD choosing the steps, 2 runs (125 atoms): 1,467 to 1,733 s each on 16 vCPUs (AMD EPYC, Intel Xeon).", "rev-vdW-DF2 relaxation of a slab in our DFT code (96 atoms): 142 s on 16 vCPUs (Intel Xeon).", "rev-vdW-DF2 single point on a slab in our DFT code, with a search for lower electronic states, 3 runs (96 to 125 atoms): 40 to 307 s each on 16 vCPUs (Intel Xeon).", "r²SCAN+rVV10 single point on a slab in our DFT code, with a search for lower electronic states, 2 runs (96 to 125 atoms): 136 to 459 s each on 16 vCPUs (Intel Xeon).", "optB88-vdW single point on a slab in our DFT code, with a search for lower electronic states, 2 runs (96 to 125 atoms): 31 to 43 s each on 16 vCPUs (AMD EPYC).", "RPBE single point on a slab in our DFT code, with a search for lower electronic states, 2 runs (96 to 125 atoms): 27 to 50 s each on 16 vCPUs (AMD EPYC, Intel Xeon).", "searches for saddles and their ends with a learned potential, and not DFT (125 atoms): 20 s on one shared H100.", "rev-vdW-DF2 force constants of an adsorbate by finite differences in our DFT code, 5 runs (125 atoms): 853 to 1,613 s each on 16 vCPUs (AMD EPYC, Intel Xeon)."]}